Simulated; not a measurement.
{"formula": "Pr3Mn4Sn4", "space_group": "Immm", "property": "orbital make-up of the electronic states", "method": {"name": "r²SCAN, with Löwdin's projections of the states", "program": "our DFT code", "known_error": "In our tests on 61 crystals, our DFT code and VASP agreed within 0.05 eV on a centre and 1 point on a share nine times in ten, but another choice of orbitals often changes a share by 10 to 60% of itself, and typically moves a centre by 0.1 eV, or by 0.3 for an early metal's d and 0.7 for a metal's p."}, "notes": ["Our DFT code projects the states on free atoms' orbitals, made orthogonal by Löwdin's method, and our own script averages over energy, so counts and shares are approximate.", "A shell's centre is the mean energy of the middle 80% of its filled states, over all its element's atoms, and its marks are the means around their 10% and 90% points. Its count includes its share of the bonds, so a formally empty shell has one too.", "Energies are from the Fermi level, and states are counted down to −12 eV, or −17 for Pr 5d, Sn 5s and Sn 5p. A shell may have gaps between its marks, so its centre is a mean and needn't be a level. Weight in a distant band can pull a mark far out, and the centre too.", "Densities of states are of both spins, and are converged to about 5%, except beside narrow peaks and in dips. Those at the Fermi level are averaged over about 0.1 eV, so beside a steep edge they take in its tail.", "The rest of the states lies in shells that aren't named, such as most elements' outer s, or in no orbital, as between the atoms. Most metals' empty p shells aren't projected on, so their neighbours' counts and shares take in part of that weight.", "The d shell of Pr is wide enough to take in part of the neighbours' states, so its weight in the filled states and at the Fermi level can be too high.", "These states are calculated without spin–orbit coupling, which would split Sn 5p.", "The remaining notes are on the crystal's structure and ground state.", "Pr is calculated as trivalent, with its 4f electrons held in the core, so their moment and levels are left out. Its PAW file is pslibrary's, regenerated with an added f projector that was set by agreement with VASP.", "The ground state's values with spin–orbit coupling are our DFT code's without it, plus the changes that VASP finds in r²SCAN, since our DFT code can't add it with our PAW files that hold 4f electrons in the core.", "r²SCAN can give a metal moments that are too large, or that the real one lacks, and can choose the wrong order.", "r²SCAN's large moments on Mn made several metals' volumes over 5% too large in our tests."], "structure": {"cell": {"a": 4.642, "b": 7.534, "c": 15.182}, "sites": [["Pr", "2a", 0, 0, 0], ["Pr", "4j", 0.5, 0, 0.3742], ["Mn", "8l", 0, 0.3137, 0.3266], ["Sn", "4h", 0, 0.196, 0.5], ["Sn", "4i", 0, 0, 0.2177]], "relaxed_in": "r²SCAN", "starting_structure": "a calculated one from the Materials Project"}, "values": {"filled_shells": {"Pr 5d": {"electrons_per_atom": 2.3, "centre_eV": -2.13, "lower_mark_eV": -6.3, "upper_mark_eV": -0.3}, "Mn 3d": {"electrons_per_atom": 5.5, "centre_eV": -3.36, "lower_mark_eV": -4.2, "upper_mark_eV": -1.4}, "Sn 5s": {"electrons_per_atom": 1.4, "centre_eV": -7.86, "lower_mark_eV": -8.8, "upper_mark_eV": -4.8}, "Sn 5p": {"electrons_per_atom": 3.3, "centre_eV": -2.53, "lower_mark_eV": -4.7, "upper_mark_eV": -1.0}}, "states_at_the_fermi_level_per_eV_per_atom": 0.52, "mean_states_per_eV_per_atom_in_ranges_from_the_fermi_level": {"−1.5 to 0 eV": 0.55, "−0.3 to 0 eV": 0.55, "0 to 0.3 eV": 0.29, "0 to 1.5 eV": 0.84}, "shares_at_the_fermi_level_percent": {"Pr 5d": 43, "Mn 3d": 34, "Sn 5p": 10, "Sn 5s": 1, "the rest": 13}, "states_at_the_fermi_level_per_eV_per_atom_of_its_element": {"Pr 5d": 0.81, "Mn 3d": 0.48, "Sn 5s": 0.011, "Sn 5p": 0.14}}, "ground_state": {"method": "r²SCAN", "program": "our DFT code", "energy_above_hull_meV_per_atom": 0, "magnetic_order_without_4f_moments": "antiferromagnetic"}, "notes_on_the_results": {"notes": ["Within 1.5 eV of the Fermi level the density of states, per eV and atom and averaged over about 0.1 eV, is highest (1.32) at +1.40 eV. Within 1.5 eV of the Fermi level it is lowest (0.20) at +0.25 eV."]}, "run_times": {"this_property": ["Our DFT code, r²SCAN single point with density of states (11 atoms, 8×8×8 k-mesh, 15×15×15 k-mesh for the density of states, spin-polarised): 5.8 min on 16 vCPUs (AMD EPYC)."]}}